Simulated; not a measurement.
{"formula": "ScCrS3", "space_group": "R-3", "property": "lattice thermal conductivity", "of": {"temperature_K": 600}, "method": {"name": "the phonons' Boltzmann equation with three-phonon, four-phonon and isotope scattering but none by spins, and wave-like tunnelling between branches, on forces from r²SCAN", "program": "The DFT code, phono3py 4.13 and FourPhonon 1.3, with our own scripts for the force constants", "known_error": "In our test of r²SCAN near 300 K on 44 crystals that are bonded in three dimensions, it lay typically 13% above single crystals' measured values and 50% above polycrystals', and one in ten was off by a factor of 2. None of those was a metal or a magnet, or held hydrogen."}, "notes": ["The crystal is taken as perfectly ordered, and any mixing of its elements on one kind of site, as in a solid solution, would usually lower the conductivity, and greatly if their masses differ widely.", "The conductivity is a mean over directions, for the perfect lattice as it is at 0 K, whether or not that survives to this temperature.", "The force constants were fitted to the forces in 142 randomly displaced supercells, with Born charges found by perturbation theory with PBEsol+U, on the crystal as relaxed in that, with a U of 2.8 eV on Cr.", "The forces are those of the ferromagnetic state that was calculated, at 0 K. Heat that the spins carry is left out, and so is their scattering of phonons. That scattering would lower the lattice's part, above all where the spins are disordered. In our test at 300 K, MnF₂, MnO and MnTe, and NiO and Fe₂O₃ with a U, came out at 0.7 to 1.4 times their measured conductivities, but Cr₂O₃ at 3.4 times.", "The strongest bonds set the cubic forces' share, which says little of a loosely held atom.", "The carriers' medians are weighted by the heat that each mode carries, and that of the free path needn't be the product of the other two. These medians follow whichever modes still carry the heat, so more scattering can raise them.", "Branches are counted from the lowest at each wavevector.", "The phonons' mesh has 1,089 wavevectors, and a listed mode's share of the heat is that of all its equivalent wavevectors together. The modes nearest Γ also stand for the longer waves that the mesh misses, so their shares, and those of the lowest frequencies, depend on the mesh.", "Tunnelling between branches is in the conductivity, and is left out of the shares of the heat and of the medians.", "The heat capacity and the diffusivity too are the vibrations' alone.", "Wavevectors q are in the reciprocal axes of the conventional cell.", "The remaining notes are on the crystal's structure and ground state.", "r²SCAN can choose the wrong magnetic order, or give one to a crystal that really has none."], "caution": "The crystal's structure or ground state is in some doubt; see the notes after the results.", "structure": {"cell": {"a": 6.248, "c": 16.925}, "sites": [["Sc", "6c", 0, 0, 0.1516], ["Cr", "6c", 0, 0, 0.3406], ["S", "18f", 0.0159, 0.3644, 0.921]], "relaxed_in": "r²SCAN", "starting_structure": "a calculated one from the Alexandria database"}, "values": {"conductivity_W_per_m_K": 4.6, "conductivity_by_axis_W_per_m_K": {"a": 4.3, "b": 4.3, "c": 5.2}, "isotopically_pure_conductivity_W_per_m_K": 4.6, "conductivity_in_100_nm_grains_W_per_m_K": 3.4, "conductivity_by_axis_within_one_100_nm_grain_W_per_m_K": {"a": 3.1, "b": 3.1, "c": 3.8}, "frequency_below_which_heat_is_carried_in_100_nm_grains_cm-1": {"50%": 90, "90%": 218}, "percent_of_heat_by_the_lowest_three_branches_in_100_nm_grains": 67, "lattice_thermal_diffusivity_mm2_per_s": 2.2, "isochoric_heat_capacity_MJ_per_m3_K": 2.11, "heat_carriers": {"median_free_path_nm": 22, "median_speed_km_per_s": 3.3, "median_lifetime_ps": 5.4, "percent_of_heat_capacity_that_carries_half_the_heat": 1.0}, "frequency_below_which_heat_is_carried_cm-1": {"50%": 74, "90%": 195}, "percent_of_heat_by_frequency_cm-1": {"0 to 25": 5, "25 to 50": 26, "50 to 75": 19, "75 to 100": 18, "100 to 125": 8, "125 to 150": 5, "150 to 175": 5, "175 to 200": 4, "200 to 225": 3, "225 to 250": 3, "over 250": 3}, "percent_of_heat_by_branch": {"1": 31, "2": 20, "3": 25, "4": 3, "5": 2, "6": 2, "7 to 30": 18}, "modes_that_carry_the_most_heat": [{"branch": 3, "at": "q = (1/11, 0, 0)", "equivalent_wavevectors": 6, "frequency_cm-1": 37, "speed_km_per_s": 6.7, "lifetime_ps": 30, "percent_of_heat": 6.1}, {"branch": 1, "at": "q = (1/11, 0, 0)", "equivalent_wavevectors": 6, "frequency_cm-1": 20, "speed_km_per_s": 3.6, "lifetime_ps": 53, "percent_of_heat": 3.2}, {"branch": 1, "at": "q = (1/11, 0, 1/3)", "equivalent_wavevectors": 6, "frequency_cm-1": 30, "speed_km_per_s": 3.4, "lifetime_ps": 58, "percent_of_heat": 3.1}, {"branch": 3, "at": "q = (0, 0, 1/3)", "equivalent_wavevectors": 2, "frequency_cm-1": 43, "speed_km_per_s": 6.4, "lifetime_ps": 31, "percent_of_heat": 2.6}, {"branch": 1, "at": "q = (0, 1/11, 1/3)", "equivalent_wavevectors": 6, "frequency_cm-1": 30, "speed_km_per_s": 3.5, "lifetime_ps": 46, "percent_of_heat": 2.6}, {"branch": 2, "at": "q = (1/11, 0, 0)", "equivalent_wavevectors": 6, "frequency_cm-1": 24, "speed_km_per_s": 4.2, "lifetime_ps": 26, "percent_of_heat": 2.2}, {"branch": 3, "at": "q = (1/11, 0, 1/3)", "equivalent_wavevectors": 6, "frequency_cm-1": 59, "speed_km_per_s": 6.6, "lifetime_ps": 8.8, "percent_of_heat": 1.8}, {"branch": 2, "at": "q = (0, 1/11, 1/3)", "equivalent_wavevectors": 6, "frequency_cm-1": 32, "speed_km_per_s": 3.8, "lifetime_ps": 26, "percent_of_heat": 1.7}], "heat_capacity_weighted_anharmonic_linewidth_percent_of_frequency": 2.0, "cubic_forces_at_classical_thermal_displacements_percent_of_harmonic": 24, "four_phonon_percent_of_heat_carrying_phonons_scattering": 8, "tunnelling_percent_of_conductivity": 8}, "ground_state": {"method": "r²SCAN", "program": "dft", "energy_above_hull_meV_per_atom": 61, "magnetic_order": "ferromagnetic", "kind_of_order_is_decided_in_this_method": false}, "notes_on_the_results": {"notes": ["The conductivity would be 8% higher without four-phonon scattering, and unchanged in the relaxation-time approximation.", "Our own correction for the longest sound waves, which phono3py's mesh samples poorly, gives 11% of the conductivity.", "The grains' walls are taken to scatter every phonon. The conductivity in grains includes 0.35 W/(m K) of tunnelling, which was calculated again with the walls' scattering added to the modes' widths. The values by axis within one grain include tunnelling.", "Tunnelling isn't calculated again for the mean values without four-phonon scattering and with one isotope of each element, but is held at 0.34 W/(m K).", "By the fitted force constants, the lowest optical mode at Γ is 142 cm⁻¹, with 61% of its kinetic energy on Sc and 35% on S; and the lowest mode of the waves that double the cell, at q = (0, 1/2, 1), is 89 cm⁻¹, with 54% of its kinetic energy on S, 25% on Cr and 21% on Sc. A mode can be low because its atoms are heavy, so these shares needn't show which atom is held most loosely.", "A separate calculation of its harmonic spectrum, by frozen waves, found no imaginary mode at its own wavevectors.", "The remaining notes are on the crystal's structure and ground state.", "The magnetic order is undecided, since the lowest states are too close to rank with confidence.", "The gap depends on the order: in r²SCAN and on the same k-points, another state, with opposed spins and no net moment, has a gap that is 0.22 eV wider.", "Without a U, the gap in r²SCAN of a compound with moments on an open d shell can be several times too narrow."]}, "run_times": {"this_property": ["Drawing of randomly displaced supercells: 1 s on 4 vCPUs (AMD EPYC).", "r²SCAN single point, 146 runs (spin-polarised): from 9 s (30 atoms, 9 k-points) to 58 s (50 atoms, 24 k-points) on 16 vCPUs, summing to 42 min.", "PBEsol+U single point, 2 runs (10 atoms, spin-polarised): 8 s (4×4×4 k-mesh) and 15 s (6×6×6 k-mesh) on 4 vCPUs.", "PBEsol+U relaxation (10 atoms, 100 k-points, spin-polarised, 5 steps): 9 s on 16 vCPUs (AMD EPYC).", "PBEsol+U single point with band energies, 2 runs (10 atoms, 6×6×6 k-mesh, spin-polarised): 10 s (bands at 56 k-points) and 12 s (bands at 146 k-points) on 16 vCPUs (AMD EPYC).", "PBEsol+U single point with band energies, 3 runs (10 atoms, 6×6×6 k-mesh, spin-polarised): from 15 s (bands at 15 k-points) to 20 s (bands at 45 k-points) on 4 vCPUs, summing to 53 s.", "PBEsol+U DFPT permittivity and Born charges with their ground state (10 atoms, 5×5×5 k-mesh, further k-points of its own for the field's response, spin-polarised): 33 s on 16 vCPUs (AMD EPYC).", "phono3py and FourPhonon, phonon Boltzmann transport with three-phonon scattering and randomly sampled four-phonon processes, after a fit of force constants to given forces (10 atoms, 1,089 three-phonon q-points): 3.4 min on 16 vCPUs (Intel Xeon).", "Together these used 12 vCPU-hours."]}}